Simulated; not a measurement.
{"formula": "Li3PrP2", "space_group": "P-3m1", "property": "electric field gradients and quadrupole couplings", "method": {"name": "r²SCAN", "program": "our DFT code", "known_error": "In our tests on 74 crystals, 83 quadrupole couplings of various elements lay typically 10% from the measured ones, and within 25% four times in five, though small ones can be far off."}, "notes": ["The gradients are for atoms at rest. Vzz is the tensor's principal value of largest size. A coupling is the size of eQVzz/h, for the isotope's tabulated quadrupole moment Q (Stone, IAEA, INDC(NDS)-0833, 2021). A site's number counts its element's sites in the structure's order.", "Any hyperfine field from the 4f moments of Pr is left out.", "The remaining notes are on the crystal's structure and ground state.", "Pr is calculated as trivalent, with its 4f electrons held in the core, so their moment and levels are left out. Its PAW file is pslibrary's, regenerated with an added f projector that was set by agreement with VASP."], "caution": "The crystal's structure or ground state is in some doubt; see the notes after the results.", "structure": {"cell": {"a": 4.203, "c": 6.831}, "sites": [["Li", "1a", 0, 0, 0], ["Li", "2d", "1/3", "2/3", 0.1404], ["Pr", "1b", 0, 0, 0.5], ["P", "2d", "1/3", "2/3", 0.7614]], "relaxed_in": "r²SCAN", "starting_structure": "a calculated one, made by putting other elements into a structure from the Materials Project or the Crystallography Open Database and relaxing it with the learned potential PET-OMat"}, "values": {"sites": {"Li1": {"Vzz_1e21_V_per_m2": -0.021, "asymmetry": 0.0, "Vzz_axis": "along c", "isotope": "7Li", "quadrupole_coupling_size_MHz": 0.02, "highest_NQR_line_MHz": 0.01}, "Li2": {"Vzz_1e21_V_per_m2": 0.028, "asymmetry": 0.0, "Vzz_axis": "along c (towards a neighbouring P)", "isotope": "7Li", "quadrupole_coupling_size_MHz": 0.027, "highest_NQR_line_MHz": 0.013}, "Pr": {"Vzz_1e21_V_per_m2": null}, "P": {"Vzz_1e21_V_per_m2": 0.35, "asymmetry": 0.0}}}, "ground_state": {"method": "r²SCAN", "program": "our DFT code", "energy_above_hull_meV_per_atom": 0, "magnetic_order_without_4f_moments": "none"}, "notes_on_the_results": {"notes": ["In 10²¹ V/m², Vzz comes out as −2.33 (asymmetry 0.00) at Pr. That isn't given as a value, since the 4f electrons are frozen as a round shell, which leaves out their own gradient.", "The remaining notes are on the crystal's structure and ground state.", "In r²SCAN, a gap as narrow as this crystal's is often half the real one, or less."]}, "run_times": {"this_property": ["Our DFT code, r²SCAN single point with electric field gradients (6 atoms, 450 k-points): 8 s on 4 vCPUs (Intel Xeon)."]}}